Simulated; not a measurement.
{"film": "amorphous In–Ga oxide (In:Ga = 3:1)", "defect": "one added H", "series": "Added H atoms in amorphous In–Ga oxide (In:Ga = 3:1), from site to site", "method": "Plane-wave PAW DFT in our DFT code, at the one k-point (¼, ¼, ¼) and at the film's own fixed lattice. r²SCAN found the structures, with the middle of a smooth cutoff at 330 eV in the searches and then at 540 eV. HSE06, DD-PBE0 and HISS are single points at those structures, at 510 eV. DD-PBE0 has 1/ε∞ = 0.255 of exact exchange, by the film's calculated ε∞, and HISS is a double range-separated hybrid. An even number of electrons was relaxed without spin, and then tested for a lower magnetic state in r²SCAN, but in the hybrids only at saddles with a narrow gap. \"HSE06, relaxed\" is no single point, but has each structure converged again in HSE06. At each charge DFT relaxed starting structures about the site, and for a full shell that stayed there a learned potential proposed more. The lowest form at the site was taken, which needn't be the lowest in the cell. Where hops were searched, it then settled, step by step, into any lower minimum that it reaches with its electrons kept, either over less than 0.2 eV or, if that minimum is no hop away, by a way no higher than its lowest hop. Values are for the settled form unless they say otherwise. H was searched throughout one sphere, of radius 3.5 Å about an O, so its forms lie at different places. At +1 it's a hydroxyl. At −1 it was searched as H⁻ on metal, and separately as a hydroxyl beside two electrons that metals trap within 4.2 Å of the H, and a level takes the lower of those in each method unless it says otherwise. That second search mostly began by drawing two metals together as the O between them made way. It had no learned potential, hops or settling, so how fast its form arises is unknown, and charge 0 wasn't started from it. A formation energy has the Fermi level at the conduction edge, counts O from ½O₂ and H from ½H₂ at rest, and has Kumagai and Oba's correction for a charge's images. A level (q/q′) is the Fermi level at which those charges tie. Levels are counted from the same method's conduction edge in the perfect cell, with its atoms at rest, so a negative one is in the gap and a positive one in the band. That edge is at Γ, from a 2×2×2 mesh. Electrons that spread over more than a quarter of the atoms are the band's, and give no value. Atoms' shares and charges, lengths and harmonic wavenumbers are r²SCAN's. A free energy adds the ideal gas and three modes for each atom that comes or goes, and no other change in the film's vibrations or edges. To see whether the glass itself had relaxed, each full shell's form was undone, with any missing O put back in the best of up to 25 holes. A form one hop away wasn't, and may include such a gain. It's the end of one of the lowest few hops, and others may end lower. In, Ga and Zn count as bonded to O within 2.65, 2.35 and 2.5 Å, and to H within 2.45, 2.2 and 2.25. A bond to O is broken or made if it passes that by 0.15 Å on both sides. Coordinates are in Å from the O, the vacant site, the H or the middle of two H.", "film's_making": "The film is modelled by 8 cubic, periodic and stoichiometric cells of 180 atoms, with no surface and no hydrogen of their own. A learned potential cooled each from a melt, at 10 K/ps from 1,900 to 700 K, at no pressure. r²SCAN relaxed the cells to zero pressure, though a cube keeps a shear stress of about 1 GPa, and aged them: it put a vacancy (neutral, and +2) or a proton at each O, or a hydride beside each metal atom, relaxed, undid that and relaxed again, and kept any form that was over 0.04 eV lower with no O–O or metal–metal bond. A wider search can still find lower ones. A sputtered or ALD film isn't made so, and its structure may differ.", "known_errors": "At 34 sites r²SCAN's search was repeated with twice the effort and another seed. Of their 60 forms, 49 kept their energy within 0.05 eV. Seven came out lower, by up to 0.4 eV (about 30% of r²SCAN's gap), and four higher, by up to 0.75. Forms in five compositions were relaxed again in cells eight times as large, in r²SCAN at the lower cutoff and with no new search. Some bare vacancies then gave their electrons to the band, and fell by 0.4 to 1.5 eV (30% of r²SCAN's gap or more), so the small cell can hold forms that a film wouldn't. They were all three neutral ones whose filled level lay within 0.3 eV of the conduction edge, three of 13 from there to 0.7, and seven of nine at +1 within 0.6, but none of 13 deeper forms. With electrons kept at the defect, 39 levels moved by 0.05 eV (root mean square; 4% of that gap), and 81 formation energies by 0.06, but 20 others, in which more than five atoms move over 0.5 Å, by 0.18 (15%). At the same structures, 16 r²SCAN levels differed in VASP by 0.04 eV, and 40 formation energies by 0.07 (root mean squares; 3 and 5% of the gap). From each method's conduction edge, 29 levels lay on average 0.57 eV higher in r²SCAN than in the RPA with G₀W₀'s edge, and 0.40 higher in HSE06 (19 and 14% of G₀W₀'s gap). DD-PBE0's and HISS's differed from the RPA's by 2 and 5% of it (root mean squares), though their gaps are 17% wider. Those tests were made before the hydroxyl was searched at −1. With about twice the starts its energy stayed within 0.05 eV at 17 of 24 sites, fell at six, by up to 0.3 eV (about 25% of r²SCAN's gap), and rose at one, by 0.4. A site then also starts from the whole cell's other minima, which lowered about one in eight, by a median of 0.3 eV and up to 1.2. Others may be missed by as much. In cells eight times as large, 20 forms with two electrons trapped beside one H were relaxed again too. Five of the nine whose filled level lay over r²SCAN's conduction edge or within 0.3 eV of it gave them to the band, but none of 11 deeper ones. With their electrons kept, their levels moved by 0.05 eV (root mean square; 3% of r²SCAN's gap). With the hydroxyl, 13 r²SCAN levels differed in VASP by 0.02 eV (2% of the gap), and 11 lay on average 0.57 eV over the RPA's, HSE06's 0.36 over, DD-PBE0's 0.04 under and HISS's 0.06 over (19, 12, 1 and 2% of G₀W₀'s gap). The correction for images puts its whole charge at the H, which by a model of two point charges lowers its level by about 0.02 eV.", "lab_check": "We found no measured thermodynamic level or formation energy of this defect in an amorphous film, so those and their trends with composition are unchecked. r²SCAN and HSE06 make H a shallow donor in crystalline ZnO, In₂O₃ and β-Ga₂O₃, as H or muonium is observed to be, while DD-PBE0 and HISS put its (+1/−1) level 0.3 eV under β-Ga₂O₃'s conduction edge. In dense amorphous InGaZnO₄ each method makes the lowest H⁺ stabler than the lowest H⁻ up to the conduction edge, in all eight cells, and in HSE06 no neutral atom was stable at any of 58 sites, as measured carriers and muons imply. A hydroxyl beside two trapped electrons, which was searched after that check, is stabler than the cell's lowest H⁺ at the edge in one of them in DD-PBE0 and HISS, and in none in r²SCAN or HSE06. With no bar set, H⁻'s filled level there (at the 50 or so sites where it stood out from the valence band) was on average 27% shallower in HSE06 than a measured state that grows with H but may be OH's, and 3 to 6% deeper in HISS and DD-PBE0. Five of hydrogen's harmonic wavenumbers in crystalline ZnO and In₂O₃ were 5.3% from measured ones in r²SCAN (root mean square, with the stretches' anharmonicity taken out), which just misses our bar of 5%. HSE06's gap of amorphous InGaZnO₄ is 21% under measured ones, and DD-PBE0's and HISS's are 8 to 9% over.", "cell": {"atoms": "In54 Ga18 O108", "side_Å": 13.36, "film's_density_g/cm³": 6.51}, "site": "cell 2, site 74, an O that was chosen at random, apart from its cell's others", "cell's_gap_eV": {"r²SCAN": 1.31, "HSE06": 2.28, "DD-PBE0": 3.02, "HISS": 3.21, "HSE06, relaxed": 2.39}, "calculated_static_permittivity_in_the_correction": 15.0, "charges": [{"charge": "+1", "starting_structures": "57, of which 10 went to another place or bonding", "hydrogen_is": "a hydroxyl", "hydrogen": [{"nearest_O_Å": 0.972, "next_O_Å": 2.32, "between_those_O_Å": 3.23, "nearest_O's_metals": "In at 2.13 Å (6 O), Ga at 2.20 Å (5 O), In at 2.25 Å (5 O)", "Bader_charge_e": 0.62}], "from_the_chosen_site_Å": 3.08, "film's_change": {"furthest_move": "In by 1.63 Å", "move_over_0.5_Å": "2 In and 1 O", "bonds_broken": "2 In–O", "bonds_made": "4 In–O and 1 Ga–O"}, "atoms_within_3.5_Å_xyz": "H 0.00 0.00 0.00; O -0.06 0.70 0.67; O -0.77 -1.29 -1.77; O 0.23 -2.67 0.46; In -0.43 0.25 2.72; O 0.69 1.01 -2.57; Ga 1.58 2.12 1.08; O 2.35 -1.28 -1.03; In -1.42 2.47 0.38; O 2.83 0.68 1.07; O 0.56 3.04 -0.25; In -2.58 -0.34 -1.72; O -3.04 -0.62 0.33; In 1.08 -1.18 -2.69; O -2.22 1.78 -1.50; Ga 2.05 -2.59 0.22", "H's_wavenumbers_cm⁻¹": [3632, 763, 707], "formation_energy_eV": {"r²SCAN": -1.02, "HSE06": -0.85, "DD-PBE0": -0.53, "HISS": -0.48, "HSE06, relaxed": -0.77}, "of_which_the_images'_correction_in_r²SCAN_eV": 0.08, "to_add_for_a_free_energy_eV": {"for its H, against 0.05 bar of H₂": {"100 °C": 0.43}}}, {"charge": "0", "searched_without": "any start from the hydroxyl beside trapped electrons, which with one electron may be a form too, and the lowest", "starting_structures": "2, of which 2 gave electrons to the conduction band", "no_form": "r²SCAN found none here, and the hybrids weren't tried."}, {"charge": "−1", "searched_as": "H⁻ on metal", "starting_structures": "45, of which 2 went to another place or bonding and 10 gave electrons to the conduction band", "hydrogen_is": "H on metal", "hydrogen": [{"nearest_O_Å": 2.404, "its_metals": "In at 1.90 Å (5 O), In at 1.97 Å (4 O)", "Bader_charge_e": -0.42}], "from_the_chosen_site_Å": 2.34, "film's_change": {"furthest_move": "O by 0.89 Å", "move_over_0.5_Å": "1 O", "bonds_broken": "2 Ga–O", "bonds_made": "3 In–O"}, "atoms_within_3.5_Å_xyz": "H 0.00 0.00 0.00; In 0.80 1.66 -0.44; In 0.33 -0.21 1.93; O 1.27 -1.78 1.00; O -0.29 1.91 1.63; O -1.15 2.05 -1.20; O -2.48 -0.89 -0.82; O 2.62 0.82 0.41; O 2.25 -1.36 -1.77; In -1.92 0.28 -2.56; O 1.61 1.49 -2.36; In 3.07 -1.36 0.18; O -1.22 -2.84 1.32; In -2.00 2.80 0.63", "H's_wavenumbers_cm⁻¹": [1283, 1064, 719], "highest_filled_Kohn–Sham_level_with_over_8%_on_H,_where_near_or_over_the_valence_edge_eV": {"r²SCAN": -0.89, "HSE06": -1.68, "DD-PBE0": -2.4, "HISS": -2.44, "HSE06, relaxed": -1.8}, "formation_energy_eV": {"r²SCAN": 1.42, "HSE06": 1.21, "DD-PBE0": 0.87, "HISS": 0.65, "HSE06, relaxed": 1.13}, "of_which_the_images'_correction_in_r²SCAN_eV": 0.1, "to_add_for_a_free_energy_eV": {"for its H, against 0.05 bar of H₂": {"100 °C": 0.31, "250 °C": 0.43}}}, {"charge": "−1", "searched_as": "a hydroxyl beside two trapped electrons", "starting_structures": "96, of which 55 gave electrons to the conduction band, 9 went to another place or bonding and 2 trapped their charge elsewhere in the film", "hydrogen_is": "a hydroxyl", "hydrogen": [{"nearest_O_Å": 0.983, "next_O_Å": 1.77, "between_those_O_Å": 2.74, "nearest_O's_metals": "In at 2.10 Å (4 O), In at 2.21 Å (6 O)", "Bader_charge_e": 0.61}], "trapped_electrons": {"of_the_highest_filled_level": "In with 5 O has 16% (and gains 0.49 e), In with 4 O has 14% (and gains 0.46 e), In with 4 O has 6% (and gains 0.16 e)", "closest_of_those_metals": "In–In at 2.98 Å, against 3.57 in the perfect film"}, "from_the_chosen_site_Å": 2.88, "film's_change": {"furthest_move": "O by 1.89 Å", "move_over_0.5_Å": "1 O", "bonds_broken": "2 In–O", "bonds_made": "1 In–O"}, "atoms_within_3.5_Å_xyz": "H 0.00 0.00 0.00; O 0.95 0.21 0.16; O -1.60 -0.41 -0.63; O -0.27 -2.14 1.39; In 1.31 0.30 2.23; In -1.10 0.75 -2.42; O -0.32 2.58 -0.97; In 1.64 2.29 -0.19; In -1.33 -2.59 -0.24; Ga -2.92 0.25 0.50; O 0.56 2.38 1.83; O 0.33 -1.03 -3.11", "H's_wavenumbers_cm⁻¹": [3341, 1027, 824], "trapped_electrons'_Kohn–Sham_level_eV": {"r²SCAN": -0.21, "HSE06": -0.7, "DD-PBE0": -1.38, "HISS": -1.16}, "formation_energy_eV": {"r²SCAN": 0.93, "HSE06": 0.81, "DD-PBE0": 0.5, "HISS": 0.67}, "of_which_the_images'_correction_in_r²SCAN_eV": 0.08, "to_add_for_a_free_energy_eV": {"for its H, against 0.05 bar of H₂": {"100 °C": 0.44}}, "relaxed_at_+1,_in_r²SCAN_at_the_lower_cutoff": {"over_the_form_given_at_+1_eV": 0.42, "film's_furthest_atom_from_its_first_place_Å": 0.93}}], "level_(+1/−1)_from_the_conduction_edge_eV": {"r²SCAN": 0.97, "HSE06": 0.83, "DD-PBE0": 0.51, "HISS": 0.57}, "that_level_with_each_form_at_−1_eV": {"searched as H⁻ on metal": {"r²SCAN": 1.22, "HSE06": 1.03, "DD-PBE0": 0.7, "HISS": 0.57, "HSE06, relaxed": 0.95}, "searched as a hydroxyl beside two trapped electrons": {"r²SCAN": 0.97, "HSE06": 0.83, "DD-PBE0": 0.51, "HISS": 0.57}}, "stable_charge_at_the_conduction_edge,_before_any_hop": {"r²SCAN": "+1", "HSE06": "+1", "DD-PBE0": "+1", "HISS": "+1"}, "those_methods_agree_on_it": true, "notes": ["At charge +1, the film doesn't go back once the defect is undone, but in r²SCAN stays 0.56 eV over where it began.", "In the second form at −1, in r²SCAN, the highest filled level lies over the conduction edge or within 0.3 eV of it, so in a larger cell the band may take its electrons.", "In the second form at −1, relaxing in HSE06 led to another structure, with a move of 0.9 Å, so that has no value.", "In the second form at −1, the film doesn't go back once the defect is undone, but in r²SCAN stays 0.67 eV over where it began."], "note_on_the_runs": "A run of rough relaxations has up to four, with the time of all and the steps of the longest.", "run_times": ["rough r²SCAN relaxations of a search, in our DFT code, 30 runs (180 to 181 atoms): 43 to 930 s each on 8 vCPUs (AMD EPYC, Intel Xeon).", "relaxations with a learned potential, and not DFT, 2 runs (181 atoms): 7 to 9 s each on one shared H100.", "r²SCAN relaxation and single point, in our DFT code, 7 runs (180 to 181 atoms): 187 to 579 s each on 8 vCPUs (AMD EPYC, Intel Xeon).", "single points in HSE06, DD-PBE0, HISS, with the search for lower states, in our DFT code, 2 runs (180 to 181 atoms): 804 to 1,654 s each on 16 vCPUs (AMD EPYC, Intel Xeon).", "HSE06 relaxation and single point, in our DFT code, 2 runs (180 to 181 atoms): 451 to 1,124 s each on 16 vCPUs (AMD EPYC, Intel Xeon).", "r²SCAN force constants by finite differences, in our DFT code, 3 runs (181 atoms): 243 to 644 s each on 8 vCPUs (AMD EPYC, Intel Xeon).", "rough r²SCAN relaxations of a search, in our DFT code, 28 runs (180 to 181 atoms): 252 to 3,316 s each on 4 vCPUs (AMD EPYC, Intel Xeon).", "single points in HSE06, DD-PBE0, HISS, with the search for lower states, in our DFT code, 2 runs (181 atoms): 42 to 52 s each on one H100.", "HSE06 relaxation and single point, in our DFT code, 2 runs (181 atoms): 23 to 35 s each on one H100.", "the molecule H₂ in each method, in our DFT code (2 atoms): 44 s on one H200.", "single points in r²SCAN, HSE06, DD-PBE0, HISS, with the search for lower states, in our DFT code (180 atoms): 11,593 s on 32 vCPUs (Intel Xeon).", "single points in HSE06, with the search for lower states, in our DFT code (180 atoms): 43 s on one H100."]}